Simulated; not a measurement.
{"formula": "ZnNiAl4O8", "space_group": "R3m", "property": "magnetic ordering temperature, exchange couplings and magnons", "method": {"name": "r²SCAN+U (U = 2.4 eV on Ni) fit to collinear orders' energies, with a classical Monte Carlo", "program": "The DFT code and UppASD 6.0.2", "known_error": "On oxides and fluorides with a U it was mostly too low, and came within a quarter of the measured ordering temperature for 7 of 9 in our first test but only 1 of 11 in a second, where it gave 0.1 to 2 times the measured one, and it was far too high for a ferromagnetic iodide."}, "notes": ["These values belong to the calculated collinear order, which may well not be the real one, and another order would have others.", "The couplings are from the energies of collinear orders, with the relaxed crystal held. 14 runs were made, in cells of up to 56 atoms. The k-meshes have 16 to 32 points.", "The model leaves out anisotropy, which can hold a collinear order against a small gain.", "The Curie–Weiss temperature is much rougher than an ordering temperature, and can have the wrong sign where couplings compete.", "A coupling's neighbours are the number of such pairs that an atom of its first site has, on average.", "With the same couplings, quantum spins S would have mean-field and Curie–Weiss temperatures (S + 1)/S times as large as these classical ones.", "With a U the couplings and magnons may still be too strong. Classical spins order too low, which can hide that in the temperature.", "The remaining notes are on the crystal's structure and ground state.", "In our tests on oxides of divalent Mn or Ni, the gap in r²SCAN with a U was mostly too narrow, by up to 1.8 eV.", "r²SCAN+U can choose the wrong magnetic order, or give one to a crystal that really has none."], "caution": "Some of these results are doubtful; see the notes after them.", "structure": {"cell": {"a": 5.697, "c": 14.111}, "sites": [["Zn", "3a", 0, 0, 0], ["Ni", "3a", 0, 0, 0.2532], ["Al", "3a", 0, 0, 0.625], ["Al", "9b", 0.1669, 0.8331, 0.4589], ["O", "3a", 0, 0, 0.3919], ["O", "3a", 0, 0, 0.861], ["O", "9b", 0.1477, 0.8523, 0.713], ["O", "9b", 0.1845, 0.8155, 0.2033]], "relaxed_in": "r²SCAN+U (U = 2.4 eV on Ni)", "starting_structure": "a calculated one, made by putting other elements into a structure from the Materials Project or the Crystallography Open Database and relaxing it with the learned potential PET-OMat"}, "values": {"neel_temperature_K": null, "mean_field_temperature_K": null, "curie_weiss_temperature_K": -13, "model_keeps_the_order": false, "magnon_bandwidth_meV": null, "mean_spins_with_what_they_induce_μB": {"Ni": 2.0}, "chief_couplings": [{"pair": "Ni–Ni", "distance_Å": 5.7, "neighbours": 6, "spins": "67% opposed", "J_meV": -0.65}, {"pair": "Ni–Ni", "distance_Å": 5.74, "neighbours": 6, "spins": "33% opposed", "J_meV": 0.09}]}, "ground_state": {"method": "r²SCAN+U", "program": "dft", "energy_above_hull_meV_per_atom": 31, "magnetic_order": "antiferromagnetic"}, "notes_on_the_results": {"notes": ["They are fitted to E = −Σ J e·e over pairs of unit vectors, so a positive J favours parallel spins. There are 5 couplings, out to 8.1 Å, which take in those of longer bonds. Of the couplings, 1 is too small to tell from none, and taken as none. The fit misses the energies by 0.00 meV per spin, where those energies span 3.0 meV per spin.", "All of one atom's couplings add up to: Ni +1.47 meV. In such a sum each counts as positive where it favours this order. In the model, parallel spins lie 2.4 meV per spin above this order, with the structure held.", "Cooled in UppASD, the model ends in a spiral or canted state, 0.25 meV per spin below this order. That gain is 25.3% of the cooled state's energy. In that state the Ni–Ni pairs at 5.70 Å that are parallel in this order have a mean cosine of −0.65, and the Ni–Ni pairs at 5.70 Å that are opposed in this order have a mean cosine of −0.42.", "In a classical Monte Carlo (UppASD) the cooled state orders at 2.5 K, against 7.6 K in mean field. Since that state isn't the collinear order that was calculated, neither of its temperatures is given as a value. In one direction its order has next to no stiffness, since its layers or chains are hardly coupled or since couplings cancel, and a lone layer or chain of such spins never quite orders. So the Monte Carlo's figure is only an estimate: the temperature at which the order spreads across the finite sample that was simulated, or across one of its layers. Whether and where the real crystal orders would depend on its anisotropy and on quantum fluctuations, which are left out.", "The remaining notes are on the crystal's structure and ground state.", "The crystal's structure is within 0.1 Å of space group F-43m.", "The crystal's relaxation began in space group F-43m with 14 atoms in the primitive cell, and didn't keep that symmetry."]}, "run_times": {"this_property": ["r²SCAN+U single point, 2 runs (28 atoms, 32 k-points, spin-polarised): 26 to 36 s each on 4 vCPUs (AMD EPYC).", "r²SCAN+U single point, 12 runs (56 atoms, 16 k-points, spin-polarised): 18 to 31 s each on 16 vCPUs (AMD EPYC), summing to 5.3 min.", "UppASD, classical Heisenberg Monte Carlo temperature scan with the model's ground state (2 spins and 12 couplings per cell, supercells of some thousands of spins): 24 s on 16 vCPUs (AMD EPYC).", "Together these used 95 vCPU-minutes."]}}